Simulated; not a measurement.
{"formula": "Ca3Ga5", "space_group": "Cmcm", "property": "electric field gradients and quadrupole couplings", "method": {"name": "r²SCAN", "program": "dft", "known_error": "In our tests on 74 crystals, 83 quadrupole couplings of various elements lay typically 10% from the measured ones, and within 25% four times in five, though small ones can be far off."}, "notes": ["The gradients are for atoms at rest. Vzz is the tensor's principal value of largest size. A coupling is the size of eQVzz/h, for the isotope's tabulated quadrupole moment Q (Stone, IAEA, INDC(NDS)-0833, 2021). A site's number counts its element's sites in the structure's order."], "caution": "Some of these results are doubtful; see the notes after them.", "values": {"sites": {"Ca1": {"Vzz_1e21_V_per_m2": -0.88, "asymmetry": 0.63, "isotope": "43Ca", "quadrupole_coupling_size_MHz": 0.867, "highest_NQR_line_MHz": 0.178}, "Ca2": {"Vzz_1e21_V_per_m2": 1.39, "asymmetry": 0.12, "isotope": "43Ca", "quadrupole_coupling_size_MHz": 1.37, "highest_NQR_line_MHz": 0.293}, "Ga1": {"Vzz_1e21_V_per_m2": 3.06, "asymmetry": 0.09, "Vzz_axis": "along c", "isotope": "69Ga", "quadrupole_coupling_size_MHz": 12.6, "highest_NQR_line_MHz": 6.33}, "Ga2": {"Vzz_1e21_V_per_m2": 3.07, "asymmetry": 0.31, "Vzz_axis": "at 75° to its shortest bond (to Ga)", "isotope": "69Ga", "quadrupole_coupling_size_MHz": 12.7, "highest_NQR_line_MHz": 6.44}, "Ga3": {"Vzz_1e21_V_per_m2": 2.25, "asymmetry": 0.4, "Vzz_axis": "towards a neighbouring Ga", "isotope": "69Ga", "quadrupole_coupling_size_MHz": 9.31, "highest_NQR_line_MHz": 4.78}}}, "structure": {"cell": {"a": 4.424, "b": 10.715, "c": 14.946}, "sites": [["Ca", "4c", 0, 0.1294, 0.25], ["Ca", "8f", 0, 0.4107, 0.1094], ["Ga", "4c", 0, 0.8353, 0.25], ["Ga", "8f", 0, 0.116, 0.0335], ["Ga", "8f", 0, 0.2922, 0.5996]], "relaxed_in": "r²SCAN", "starting_structure": "a calculated one from the Materials Project"}, "ground_state": {"method": "r²SCAN", "program": "dft", "energy_above_hull_meV_per_atom": 0, "magnetic_order": "none"}, "notes_on_the_results": {"notes": ["By Löwdin's projections, Ga1's p orbital along the axis of Vzz holds 0.70 electrons, and the two across it 0.93 each on average; Ga2's p orbital along the axis of Vzz holds 0.71 electrons, and the two across it 0.79 each on average; Ga3's p orbital along the axis of Vzz holds 0.76 electrons, and the two across it 0.79 each on average. These counts move charge from anions to cations, so they compare only between sites with like neighbours, and to about 0.03 electron. In our tests such counts followed large changes of a gradient, but not always those of about 10%.", "At Ca1 and Ca2, a coarser mesh of k-points may change the gradient by up to a quarter, or by 0.04 × 10²¹ V/m² where it is small."]}, "run_times": {"this_property": ["r²SCAN single point with electric field gradients, 2 runs (16 atoms): 14 s (288 k-points) and 19 s (576 k-points) on 16 vCPUs (AMD EPYC).", "r²SCAN single point (16 atoms, 288 k-points): 18 s on 16 vCPUs (AMD EPYC).", "Together these used 14 vCPU-minutes."]}}